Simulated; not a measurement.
{"formula": "Ca5Si4", "space_group": "C2/m", "property": "surface energy and work function", "of": {"face": "(1 0 0)", "termination": "Ca, with CaSi at 1.37 Å beneath it as cut"}, "method": {"name": "r²SCAN on a slab", "program": "dft", "known_error": "In our r²SCAN tests, work functions were 0.2 eV too low on average and up to 0.7 (37 faces of 16 crystals), and five elements' mean surface energies within 21% of measurement; compounds' are untested."}, "notes": ["The surface stress is rough: in our test on one face of a metal, it went from 0.8 to 1.9 N/m with the mesh and the thickness.", "The cut parts a slightly buckled plane of atoms, and a face that ends in the whole plane can have very different values.", "The cut breaks 22.1 Ca–Ca (3.51 to 3.92 Å) and 13.2 Ca–Si (3.14 to 3.37 Å) bonds per nm², for the two new faces together.", "The slab is bare and stoichiometric. A learned potential (PET-OMat) chose its cut and starting positions, from which r²SCAN relaxed it. A reconstruction may have been missed, and no other thickness was tried."], "values": {"surface_energy_J_per_m2": 0.62, "work_function_eV": 2.15, "tensile_surface_stress_averaged_over_directions_N_per_m": 0.7, "outer_atoms_move_out_from_slab_middle_A": {"Ca": -0.11}}, "structure": {"cell": {"a": 10.653, "b": 4.576, "c": 9.902, "beta": 111.62}, "sites": [["Ca", "2a", 0, 0, 0], ["Ca", "4i", 0.1025, 0, 0.3967], ["Ca", "4i", 0.2419, 0, 0.823], ["Si", "4i", 0.3953, 0, 0.3907], ["Si", "4i", 0.4517, 0, 0.1736]], "relaxed_in": "r²SCAN", "starting_structure": "a calculated one from the Alexandria database", "slab": {"atoms": 27, "thickness_A": 14.9, "surface_cell": {"a": 4.58, "b": 9.9, "gamma": 90.0}}}, "ground_state": {"method": "r²SCAN", "program": "dft", "energy_above_hull_meV_per_atom": 32, "magnetic_order": "none"}, "run_times": {"this_property": ["The learned potential PET-OMat, first guess at the structure, which DFT may not use (9 atoms): 8 s on 4 vCPUs (Intel Xeon).", "The learned potential PET-OMat, screening and relaxations of candidate slabs, 3 runs (at most 112 atoms): from 35 s (1 face) to 4.0 min (15 faces) on 16 vCPUs, summing to 5.5 min.", "r²SCAN relaxation in a fixed cell, 4 runs (cell with vacuum): from 30 s (45 atoms, 16 k-points, 5 steps) to 67 s (36 atoms, 32 k-points, 5 steps) on 16 vCPUs, summing to 3.6 min.", "r²SCAN single point, 8 runs: from 16 s (9 atoms, 1,008 k-points) to 62 s (27 atoms, 72 k-points, cell with vacuum) on 16 vCPUs, summing to 4.7 min.", "Together these used 3.7 vCPU-hours.", "These runs were for 4 cuts of its faces together."]}}